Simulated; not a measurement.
{"formula": "ZrNbMo", "space_group": "Imma", "property": "Bader charges", "method": {"name": "r²SCAN, with Bader's analysis of the density", "program": "our DFT code", "known_error": "In our tests on over 100 crystals, our DFT code's and VASP's mean charges of an element differed by 0.01 e in the median, and by about 0.3 e at most, in perchlorates, where our DFT code's match a calculation with all the electrons."}, "notes": ["A Bader charge is not an oxidation state: in a salt it's usually smaller, and in an alloy it also counts how the atoms share the space.", "Our own script averages the atoms' charges, and gives any maximum of the density on a bond between two like atoms of a non-metal or metalloid to those atoms.", "Electrons between the atoms, as in an electride, count as an atom's unless the density has a maximum there."], "structure": {"cell": {"a": 5.361, "b": 5.581, "c": 7.688}, "sites": [["Zr", "4e", 0, 0.25, 0.6237], ["Nb", "4a", 0, 0, 0], ["Mo", "4c", 0.25, 0.25, 0.25]], "relaxed_in": "r²SCAN", "starting_structure": "a calculated one from the Alexandria database"}, "values": {"mean_charges_e": {"Zr": 1.27, "Nb": -0.18, "Mo": -1.1}, "mean_basin_volumes_Å3": {"Zr": 16.0, "Nb": 19.4, "Mo": 22.1}}, "ground_state": {"method": "r²SCAN", "program": "our DFT code", "energy_above_hull_meV_per_atom": 16, "magnetic_order": "none"}, "run_times": {"this_property": ["Our DFT code, r²SCAN single point with Bader charges (6 atoms, 9×9×9 k-mesh): 22 s on 4 vCPUs (AMD EPYC)."]}}